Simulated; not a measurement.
{"formula": "Co3O5F", "space_group": "Pmn2_1", "property": "Bader charges", "method": {"name": "r²SCAN+U (U = 2.3 eV on Co), with Bader's analysis of the density", "program": "our DFT code", "known_error": "In our tests on over 100 crystals, our DFT code's and VASP's mean charges of an element differed by 0.01 e in the median, and by about 0.3 e at most, in perchlorates, where our DFT code's match a calculation with all the electrons."}, "notes": ["A Bader charge is not an oxidation state: in a salt it's usually smaller, and in an alloy it also counts how the atoms share the space.", "Our own script averages the atoms' charges, and gives any maximum of the density on a bond between two like atoms of a non-metal or metalloid to those atoms.", "Electrons between the atoms, as in an electride, count as an atom's unless the density has a maximum there.", "The remaining notes are on the crystal's structure and ground state.", "r²SCAN+U can choose the wrong magnetic order, or give one to a crystal that really has none."], "caution": "The crystal's structure or ground state is in some doubt; see the notes after the results.", "structure": {"cell": {"a": 2.844, "b": 4.403, "c": 12.583}, "sites": [["Co", "2a", 0, 0.2243, 0], ["Co", "2a", 0, 0.2274, 0.3216], ["Co", "2a", 0, 0.2688, 0.6605], ["O", "2a", 0, 0.5635, 0.0867], ["O", "2a", 0, 0.5972, 0.7491], ["O", "2a", 0, 0.8944, 0.2351], ["O", "2a", 0, 0.918, 0.9015], ["O", "2a", 0, 0.9379, 0.572], ["F", "2a", 0, 0.584, 0.4205]], "relaxed_in": "r²SCAN+U (U = 2.3 eV on Co)", "starting_structure": "a calculated one from the Materials Project"}, "values": {"mean_charges_e": {"Co": 1.66, "O": -0.86, "F": -0.67}, "mean_basin_volumes_Å3": {"Co": 6.8, "O": 9.8, "F": 9.6}}, "ground_state": {"method": "r²SCAN+U", "program": "our DFT code", "energy_above_hull_meV_per_atom": 170, "magnetic_order": "ferromagnetic"}, "notes_on_the_results": {"notes": ["The remaining notes are on the crystal's structure and ground state.", "The crystal comes out as a metal with its U, which suits insulators: a U favours moments, and an order of charges or orbitals that would open a gap can be missed."]}, "run_times": {"this_property": ["Our DFT code, r²SCAN+U single point with Bader charges (18 atoms, 546 k-points, spin-polarised): 1.9 min on 16 vCPUs (AMD EPYC)."]}}